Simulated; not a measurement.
{"material": "amorphous As₅₀Se₃₄Te₁₆", "family": "infrared chalcogenide glasses", "design": {"base": "As", "second": "Te", "second_percent": 16, "third": "Se", "third_percent": 34, "fourth": null, "fourth_percent": 0}, "nominal_atomic_percent": {"As": 50.0, "Se": 34.0, "Te": 16.0}, "method": "One cell of this glass, which learned potentials quenched from the melt and DFT then relaxed. One cell's values scatter about the glass's. The melts were cooled under a load, which was chosen to bring six trial glasses near their measured densities. So fast a quench leaves more disorder than a real glass has, and the composition may really crystallise or unmix. VASP then calculated the cells in r²SCAN+rVV10 at one k-point, without spin. A cell counts as relaxed if no force is over 0.15 eV/Å. A learned potential proposes how the ions follow a strain or a field, and directions in which it slides are pinned. That can leave one cell's modulus a fifth too high. The moduli are Voigt's averages, an upper bound. Neighbours are counted within 0.4 Å of the sum of their covalent radii but not across four-membered rings, and their means are over the atoms. The mean bond length averages each kind of bond's median. The formation energy is from the elements' crystals and molecules, whose runs had their own cutoff and k-meshes, with no correction. The electrons' responses are plain r²SCAN's. The spectrum is of independent electrons on a finer mesh, with the empty bands raised by HSE06's shift. Tauc's line is fitted where α is 100,000 to 400,000 per cm. The index is at 1550 nm, from that spectrum alone. The index leaves out the defects' absorption, below the Tauc gap or under 0.25 eV in r²SCAN. A nearly gapless cell's index can be a fifth from the others'.", "check_against_measurements": {"summary": "Against measurements on chalcogenide films and glasses, this method's mean error, and its root-mean-square error in a change, were: density 3% low and 4% (32 cases, and 1 with no value); Young's modulus 14% low and 20% (32 cases); index 7% high and 11% (18 cases); dielectric constant κ 4% high and 24% (8 cases, and 2 with no value); Tauc gap 22% low and 29% (27 cases). Over amorphous materials of all sorts, they were 1% high and 2% for 50 bond lengths, and 1% high and 13% for 53 coordination numbers. Between like materials the Tauc gap did no better than predicting no change. There were too few cases to judge dielectric constant κ. No formation energy or thermal conductivity was compared.", "properties": {"density": {"bar": "met", "least_change_taken_as_resolved": "10%"}, "Young's modulus": {"bar": "missed, with an error in a change of 20%, against a bar of 13% and 44% for predicting no change", "least_change_taken_as_resolved": "22%"}, "refractive index": {"bar": "missed, with an error in a change of 11%, against a bar of 3.5% and 22% for predicting no change", "least_change_taken_as_resolved": "13%"}, "mean bond length": {"bar": "missed, with an error in a change of 2.7% among films, against a bar of 2% and 22% for predicting no change", "least_change_taken_as_resolved": "4%"}, "mean coordination number": {"bar": "missed, with an error in a change of 13% (15% among films), against a bar of 10% and 69% for predicting no change", "least_change_taken_as_resolved": "17%"}}, "failed": {"Tauc gap, between like materials": "an error in a change of 29%, against a bar of 9% and 24% for predicting no change"}}, "atoms_in_the_cell": {"As": 50, "Se": 34, "Te": 16}, "density_g_per_cm3": 4.839, "youngs_modulus_gpa": 19.397, "mean_coordination": 2.52, "mean_bond_length_angstrom": 2.501, "formation_energy_ev_per_atom": 0.018, "refractive_index": 3.42, "tauc_gap_ev": 1.061, "bulk_modulus_gpa": 17.757, "shear_modulus_gpa": 7.359, "hse06_gap_between_levels_at_gamma_ev": 1.25, "failures": ["It gave no response to a field. Its Born charges missed their sum rule by over 0.1 e an atom, as a stalled run's can, and it is left out."], "structure_from_the_learned_potential": {"cubic_cell_side_angstrom": 14.364, "positions_angstrom": {"As": [[6.48, 5.849, 4.878], [14.29, 10.731, 9.693], [8.451, 9.552, 5.986], [9.519, 0.288, 3.864], [1.056, 6.172, 12.934], [9.821, 3.968, 13.694], [5.157, 4.572, 1.85], [2.642, 10.89, 4.381], [0.441, 3.299, 8.006], [13.193, 3.316, 14.025], [2.87, 10.36, 11.211], [10.313, 2.958, 11.467], [0.32, 9.655, 13.939], [6.248, 11.132, 4.172], [13.387, 6.748, 9.203], [3.262, 1.401, 4.896], [7.614, 14.091, 0.458], [9.488, 11.0, 13.798], [13.418, 1.628, 12.199], [13.064, 4.061, 5.056], [3.891, 2.442, 7.087], [10.878, 9.189, 10.65], [0.002, 14.297, 13.838], [0.87, 1.07, 5.357], [11.616, 0.454, 1.474], [2.145, 4.557, 4.226], [1.147, 4.111, 14.336], [4.758, 13.06, 2.154], [13.628, 9.555, 5.135], [12.126, 6.239, 5.848], [11.313, 3.224, 3.487], [13.603, 14.048, 8.748], [13.837, 1.545, 1.327], [10.675, 11.663, 8.013], [1.323, 14.071, 7.389], [4.063, 7.945, 6.654], [2.18, 1.595, 8.684], [4.357, 4.178, 12.63], [10.045, 11.422, 5.629], [0.008, 10.907, 1.718], [6.078, 5.236, 7.24], [7.039, 5.792, 13.306], [6.352, 10.737, 11.816], [5.711, 0.76, 7.23], [5.618, 12.765, 14.18], [8.139, 1.791, 11.269], [7.515, 13.151, 9.233], [11.917, 10.648, 2.278], [7.309, 3.932, 10.315], [6.194, 7.549, 9.946]], "Se": [[4.364, 0.233, 13.343], [1.042, 8.845, 10.767], [12.402, 12.96, 0.074], [8.83, 12.209, 1.45], [14.195, 7.509, 6.214], [7.569, 6.933, 8.081], [1.45, 12.287, 10.744], [4.885, 3.79, 10.313], [7.152, 9.736, 9.73], [14.334, 5.119, 3.314], [11.208, 9.295, 8.227], [6.153, 3.711, 3.907], [4.483, 9.606, 3.506], [9.071, 0.605, 9.33], [0.981, 9.265, 3.299], [5.418, 14.325, 9.472], [9.828, 2.339, 5.141], [3.479, 6.46, 12.79], [12.675, 12.615, 7.056], [7.6, 9.502, 13.486], [11.587, 5.549, 8.101], [8.586, 13.327, 5.663], [11.859, 13.971, 3.714], [9.385, 6.205, 12.877], [0.327, 7.432, 0.495], [6.364, 10.658, 6.562], [3.928, 7.636, 9.036], [6.456, 0.385, 2.474], [11.139, 0.945, 12.45], [12.243, 7.259, 11.268], [7.422, 3.459, 13.841], [11.857, 8.74, 3.768], [7.917, 9.425, 3.645], [7.833, 12.629, 11.573]], "Te": [[4.25, 13.417, 5.647], [9.988, 5.306, 2.57], [7.701, 3.233, 7.818], [0.419, 4.727, 10.241], [2.77, 0.138, 1.249], [2.416, 10.0, 6.872], [0.796, 13.637, 3.452], [2.897, 10.22, 13.863], [12.528, 2.016, 8.222], [12.29, 11.31, 11.299], [9.132, 6.201, 5.009], [2.214, 2.631, 12.463], [6.561, 6.738, 1.371], [2.576, 5.682, 6.601], [3.335, 6.255, 2.656], [10.944, 9.047, 0.44]]}}, "structure_relaxed_by_dft": {"cubic_cell_side_angstrom": 14.273, "positions_angstrom": {"As": [[6.433, 5.715, 4.95], [14.066, 11.109, 9.871], [8.247, 9.406, 5.947], [9.298, 0.338, 3.83], [1.029, 6.326, 12.793], [10.056, 3.543, 13.853], [5.271, 4.302, 1.867], [2.505, 10.814, 4.218], [0.523, 3.275, 7.889], [13.271, 3.217, 14.067], [2.761, 10.968, 11.501], [10.697, 2.746, 11.551], [0.066, 9.784, 13.872], [6.072, 10.978, 3.954], [13.418, 6.769, 9.091], [2.977, 1.531, 4.828], [7.299, 13.931, 0.491], [9.316, 10.958, 13.751], [13.938, 1.483, 12.475], [13.095, 4.04, 4.949], [3.881, 2.466, 7.01], [10.755, 8.987, 10.385], [0.436, 14.111, 0.06], [0.661, 1.036, 5.491], [11.611, 0.37, 1.443], [2.052, 4.522, 3.983], [1.247, 4.253, 14.216], [4.164, 13.119, 1.918], [13.469, 9.539, 5.162], [12.113, 6.174, 5.817], [11.271, 3.159, 3.493], [13.48, 13.872, 8.648], [13.853, 1.493, 1.698], [10.614, 11.554, 7.832], [1.348, 13.928, 7.416], [3.981, 7.949, 6.483], [2.23, 1.572, 8.686], [4.571, 4.541, 12.608], [9.854, 11.282, 5.481], [13.858, 11.09, 1.724], [6.037, 5.043, 7.321], [7.335, 5.532, 13.244], [6.215, 10.535, 11.648], [5.723, 0.788, 6.842], [5.373, 12.543, 14.06], [8.481, 1.636, 11.206], [7.65, 12.957, 9.129], [11.516, 10.576, 2.409], [7.638, 3.84, 10.326], [5.967, 7.582, 9.867]], "Se": [[4.222, 14.253, 12.757], [1.18, 9.288, 10.776], [12.251, 12.649, 0.189], [8.321, 11.957, 1.501], [14.166, 7.433, 6.133], [7.466, 6.796, 8.187], [1.086, 12.707, 11.127], [5.212, 3.643, 10.422], [6.936, 9.757, 9.479], [14.162, 5.226, 3.142], [11.363, 9.239, 8.02], [6.195, 3.546, 4.002], [4.311, 9.4, 3.409], [9.301, 0.436, 9.233], [0.822, 9.258, 3.312], [5.549, 14.133, 9.043], [9.859, 2.277, 5.203], [3.457, 6.715, 12.566], [12.455, 12.706, 6.803], [7.673, 9.277, 13.151], [11.638, 5.444, 8.08], [8.375, 13.18, 5.57], [11.598, 13.818, 3.681], [9.759, 5.802, 13.04], [0.278, 7.545, 0.495], [6.165, 10.605, 6.384], [3.775, 7.548, 8.884], [6.063, 0.249, 2.505], [11.688, 0.637, 12.173], [12.362, 7.325, 11.184], [7.566, 3.202, 13.831], [11.673, 8.621, 3.872], [7.757, 9.243, 3.588], [7.322, 12.668, 11.554]], "Te": [[4.148, 13.462, 5.361], [9.908, 5.256, 2.673], [7.8, 3.131, 7.825], [0.656, 4.808, 10.075], [2.968, 0.905, 0.562], [2.319, 9.967, 6.76], [0.593, 13.492, 3.575], [2.631, 10.466, 14.087], [12.535, 2.041, 8.4], [11.819, 11.198, 11.289], [9.061, 6.062, 5.139], [2.496, 2.948, 12.261], [6.607, 6.504, 1.336], [2.61, 5.585, 6.35], [3.431, 6.086, 2.413], [10.654, 8.967, 0.539]]}}, "run_times": ["melt and quench on a learned NEP in LAMMPS, and an anneal on PET-MAD-S 1.6, 6 runs (100 atoms): 1,156 to 1,671 s each on 4 vCPUs (AMD EPYC).", "r²SCAN+rVV10 relaxation in VASP, 6 runs (100 atoms): 584 to 1,285 s each on 16 vCPUs (AMD EPYC, Intel Xeon).", "r²SCAN response to a field in VASP, 4 runs (100 atoms): 1,845 to 3,624 s each on 16 vCPUs (AMD EPYC, Intel Xeon).", "r²SCAN+rVV10 force constants in VASP, 3 runs (100 atoms): 563 to 852 s each on 16 vCPUs (AMD EPYC, Intel Xeon).", "r²SCAN+rVV10 elastic constants in VASP, 6 runs (100 atoms): 692 to 1,816 s each on 16 vCPUs (AMD EPYC, Intel Xeon).", "HSE06 levels in VASP, 4 runs (100 atoms): 200 to 360 s each on 16 vCPUs (AMD EPYC).", "r²SCAN optical spectrum in VASP, 4 runs (100 atoms): 407 to 754 s each on 16 vCPUs (AMD EPYC, Intel Xeon)."]}